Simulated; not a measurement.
{"formula": "NiPNO5", "space_group": "Pmn2_1", "property": "band gap", "method": {"name": "HSE06, without phonons or spin–orbit coupling", "program": "dft", "known_error": "In our tests on 44 magnetic insulators of 3d metals, HSE06 missed the measured gap, mostly an edge of absorption, by 0.7 eV on average, and was usually too wide."}, "notes": ["Whether the gap is direct is judged in the zone of the magnetic cell, which is twice as large as the crystal's primitive cell and folds its bands.", "Excitations within a partly filled d shell can absorb light far below this gap.", "The remaining notes are on the crystal's structure and ground state.", "r²SCAN+U+rVV10 can choose the wrong magnetic order, or give one to a crystal that really has none."], "values": {"band_gap_eV": 2.71, "gap_type": "indirect", "least_direct_gap_eV": 2.82, "sizes_of_the_largest_moments_within_atomic_spheres_μB": {"Ni": 1.68}}, "structure": {"cell": {"a": 6.095, "b": 6.977, "c": 5.201}, "sites": [["Ni", "2a", 0, 0.1544, 0], ["P", "2a", 0, 0.88, 0.4922], ["N", "2a", 0, 0.6972, 0.9879], ["O", "2a", 0, 0.0742, 0.3617], ["O", "2a", 0, 0.5656, 0.8687], ["O", "2a", 0, 0.9197, 0.794], ["O", "4b", 0.2042, 0.758, 0.4404]], "relaxed_in": "r²SCAN+U+rVV10 (U = 2.4 eV on Ni)", "starting_structure": "a calculated one from the Alexandria database"}, "ground_state": {"method": "r²SCAN+U+rVV10", "program": "dft", "energy_above_hull_meV_per_atom": 230, "band_gap_eV": 1.52, "magnetic_order": "antiferromagnetic"}, "run_times": {"this_property": ["HSE06 single point with band energies (32 atoms, 16 k-points, bands at 2 k-points, spin-polarised): 2.9 min on 16 vCPUs (AMD EPYC)."]}}